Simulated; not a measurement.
{"formula": "ScInSe2", "space_group": "R3m", "property": "point defect", "of": {"defect": "Sc on In's site"}, "method": {"name": "r²SCAN+rVV10 supercell at one k-point, searched from several starting structures in PBEsol, corrected for its size, and set against HSE06's band edges", "program": "VASP 6.6.1, with our DFT code for the band edges and the permittivity, and pydefect 0.10.1 for the correction", "known_error": "This sort of defect wasn't checked systematically, but donors' levels deeper than 0.1 eV were 0.4 eV from measured ones on average, and anion vacancies' 0.6 eV; formation energies were 0.5 eV off for Schottky and Frenkel pairs, nearly all in halides, and a like calculation of neutral oxygen vacancies was 0.8 eV off; those tests had no host whose gap r²SCAN closes."}, "caution": "Some of these results are doubtful; see the notes after them.", "structure": {"cell": {"a": 3.869, "c": 23.192}, "sites": [["Sc", "3a", 0, 0, 0], ["In", "3a", 0, 0, 0.168], ["Se", "3a", 0, 0, 0.3999], ["Se", "3a", 0, 0, 0.6007]], "relaxed_in": "r²SCAN+rVV10", "starting_structure": "a calculated one from the Alexandria database"}, "values": {"host_band_gap_eV": 0.4, "stable_charges": [1, 0], "further_charges_may_be_stable": true, "transition_levels": [{"charges": "+1/0", "above_valence_band_eV": 0.09, "below_conduction_band_eV": 0.31}], "formation_energy_with_fermi_level_at_valence_band_top_eV": {"+2": 2.21, "+1": 2.09, "0": 2.18}, "formation_energy_with_fermi_level_in_mid_gap_eV": 2.18, "growth_for_these_energies": {"favours_the_defect": "most", "chemical_potentials_from_elements_at_0_K_eV": {"Sc": -2.98, "In": 0.0}, "in_equilibrium_with": ["the phases into which the crystal would decompose, in its place", "elemental In", "solid InSe from the Materials Project", "solid Sc₂Se₃ from the Materials Project"]}, "unpaired_electrons": {"+1": 1, "0": 0}}, "ground_state": {"method": "r²SCAN+rVV10", "program": "our DFT code", "energy_above_hull_meV_per_atom": 46, "magnetic_order": "none"}, "notes_on_the_results": {"notes": ["Charges from +2 to 0 were calculated, in a supercell of 48 atoms whose images lie 11.2 Å apart. There, at one mean-value k-point, away from Γ, VASP relaxed eleven defect structures with PBEsol, and then, with r²SCAN+rVV10, the best at each charge that the defect held. A relaxation stops, often at its first step in the second functional, once it is predicted to gain under 4 meV more in the first or 8 meV in the second, and that gain is counted. One that runs out of steps may have up to 50 meV left. The size correction (after Kumagai and Oba) uses a static permittivity of 31 to 83 by axis. That permittivity may not be converged.", "Aligned by the mean electrostatic potential, HSE06's valence-band top lies 0.08 eV below r²SCAN+rVV10's, and its conduction-band bottom 0.24 eV above r²SCAN+rVV10's, whose gap is 0.08 eV with the supercell's settings. Unless it is said below, a deep level stays put while those edges move, so its depth changes by that edge's shift.", "At a charge of +1, with one unpaired electron and 66% of the atoms' spin on one Sc, it has 6 Se at 2.88 to 3.20 Å, 2 In at 3.60 to 3.67 Å and 1 Sc at 3.67 Å, where In had 6 Se at 3.21 to 3.24 Å, 6 In at 3.87 Å and 1 Sc at 3.90 Å (of which 4 In are now 4.08 to 4.33 Å away), and lies 0.3 Å off the site. At a charge of 0, it has 6 Se at 2.82 to 3.27 Å, 3 In at 3.32 to 4.04 Å and 1 Sc at 3.72 Å, where In had 6 Se at 3.21 to 3.24 Å, 6 In at 3.87 Å and 1 Sc at 3.90 Å (of which 3 In are now 4.40 to 4.50 Å away), and lies 0.4 Å off the site.", "These energies put the crystal 46 meV per atom above its competing phases of other formulas, so it is taken as level with them, which narrows the chemical potentials' range or fixes them.", "Where Sc has a partly filled d or f shell, its levels are less sure, since r²SCAN misplaces such a shell. No run was made at a negative charge, since the search stops where PBEsol shows no level of the defect's own for more electrons, so such a state isn't ruled out.", "The level (+1/0) lies so near the valence-band top that the charge +1 may not be stable. Only the nearest neighbours are listed, so longer bonds may be left out.", "The remaining notes are on the crystal's structure and ground state.", "Another structure of this formula, one built by analogy with a form of TlScSe₂, in space group R-3m, lies 10 meV per atom below the crystal.", "In r²SCAN+rVV10, a gap as narrow as this crystal's is often half the real one, or less."]}, "run_times": {"this_property": ["Our DFT code, r²SCAN single point, 3 runs (4 atoms): from 7 s (100 k-points) to 36 s (2,646 k-points) on 4 vCPUs (AMD EPYC), summing to 52 s.", "Our DFT code, r²SCAN single point with band energies, 3 runs (4 atoms, 256 k-points): from 11 s (bands at 19 k-points) to 20 s (bands at 151 k-points) on 4 vCPUs (AMD EPYC), summing to 43 s.", "Our DFT code, HSE06 single point with band energies (4 atoms, 196 k-points, bands at 2 k-points): 53 s on 16 vCPUs (AMD EPYC).", "Our DFT code, r²SCAN single point with band energies (4 atoms, 256 k-points, bands at 4 k-points): 7 s on 4 vCPUs (AMD EPYC).", "Our DFT code, r²SCAN DFPT Γ-point phonons, permittivity and Born charges with their ground state (4 atoms, 256 k-points, 500-point k-mesh for the density and further k-points of its own for the field's response): 35 s on 16 vCPUs (AMD EPYC).", "Our DFT code, r²SCAN DFPT Γ-point phonons with their ground state (4 atoms, 1,323 k-points): 27 s on 16 vCPUs (AMD EPYC).", "pydefect, finite-size charge corrections, 11 runs: 2 to 3 s each on 4 vCPUs, summing to 25 s.", "Its runs, timed or not, include those on the perfect crystal, and any on an element, but not those behind its hull of competing phases."]}}